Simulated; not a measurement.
{"formula": "ZnTe", "space_group": "F-43m", "property": "a dopant's or impurity's charge states, levels and formation energy", "of": {"defect": "Fe on Zn's site"}, "series": ["Guests on Zn's site in ZnTe (F-43m)", "Fe on Zn's site in different crystals"], "results": {"r²SCAN+rVV10": {"method": {"name": "r²SCAN+rVV10 supercell at one k-point, searched from several starting structures in PBEsol, corrected for its size, and set against HSE06's band edges, with the energies of the states that are stable or nearly so from a larger supercell of 128 atoms", "program": "VASP 6.6.1 for the supercells and the alignment of the band edges, and our DFT code for the host's permittivities, gap in HSE06 and competing phases, with our own scripts for the search, the relaxations and the size correction", "known_error": "As it's run here, against 45 measured levels of 3d metals on a site (19 in Si or Ge), this method was 0.21 eV off on average, or 17% of the gap (101% at worst), and mostly too high, where guessing mid-gap is 24% off. Any that it didn't find in the gap (8) count as at its edge. That missed our pass mark, since it often mistook the change from one guest to another. As it's run here, 30 levels of 3d metals were 0.19 eV from measured ones on average, or 22% of their mean depth, and mostly too high. Any that it didn't find in the gap (1) count as at its edge. The tests of the method as it's run here weren't blind: the calculation, and our rules for which values count, were refined after results on those cases had been seen, though nothing was fitted to them. With earlier builds and no larger supercell, a blind test passed our mark on 28 levels of Ti to Cu, nearly all in tetrahedral semiconductors, whose depths were 0.18 eV from measured ones on average (21% of the mean depth), though both in gaps of over 3.5 eV were 0.8 eV too high. Formation energies were checked only for 8 interstitial 3d metals in Si, and were 0.43 eV (16%) from measured ones on average, and mostly too low.", "formation_energies": "They are VASP's, all lowered by 0.01 eV, which is our DFT code's difference from it on single points at a charge of 0, each with its own elements. That is because VASP's PAW files here are lighter."}, "values": {"host_band_gap_in_HSE06_eV": 2.32, "stable_charges": [1, 0, -1], "transition_levels": [{"charges": "+1/0", "above_valence_band_eV": 0.34, "below_conduction_band_eV": 1.98}, {"charges": "0/-1", "above_valence_band_eV": 1.52, "below_conduction_band_eV": 0.8}], "formation_energy_with_fermi_level_at_valence_band_top_eV": {"+1": 0.09, "0": 0.43, "-1": 1.95, "-2": 5.05}, "formation_energy_with_fermi_level_in_mid_gap_eV": 0.43, "growth_for_these_energies": {"favours_the_defect": "most", "chemical_potentials_from_elements_at_0_K_eV": {"Fe": 0.0, "Zn": -0.87}, "in_equilibrium_with": ["solid FeTe from the Materials Project"]}, "unpaired_electrons": {"+1": 5, "0": 4, "-1": 3}, "capture_of_a_carrier": {"charge_before": -1, "captures": "hole", "zero_phonon_line_eV": 1.52, "relaxation_energy_eV": 0.13, "mean_phonon_energy_meV": null, "huang_rhys_factor": null, "classical_barrier_to_nonradiative_capture_eV": null, "emission_peak_if_radiative_eV": 1.4, "emission_width_at_300_K_eV": 0.19}}, "bader_charges": {"method": "Bader's partition of r²SCAN+rVV10's density in our DFT code, on VASP's structures and spins, in units of e. They are usually much smaller than formal charges.", "by_the_cell's_charge": {"+1": {"guest": 0.85, "atom_that_it_replaces": 0.6, "nearest_neighbours": [{"element": "Te", "count": 4, "mean_charge": -0.6, "in_the_perfect_crystal": -0.6}]}, "0": {"guest": 0.76, "atom_that_it_replaces": 0.6, "nearest_neighbours": [{"element": "Te", "count": 4, "mean_charge": -0.64, "in_the_perfect_crystal": -0.6}]}, "−1": {"guest": 0.47, "atom_that_it_replaces": 0.6, "nearest_neighbours": [{"element": "Te", "count": 4, "mean_charge": -0.63, "in_the_perfect_crystal": -0.6}]}}}, "second_code": {"method": "Our DFT code repeated the stable states in r²SCAN+rVV10 as single points on VASP's structures and spins, with its own PAW files and its own energies of the elements. It then searched each for a lower electronic state, with the spin free and the atoms held. The structures, the band edges, any change in a larger supercell and any hydrogen-like estimate are taken from the first calculation, so those aren't checked.", "levels_above_valence_band": {"(+1/0)": {"VASP_eV": 0.34, "dft_eV": 0.33, "difference_as_percent_of_the_gap": -0.6}, "(0/−1)": {"VASP_eV": 1.52, "dft_eV": 1.55, "difference_as_percent_of_the_gap": 0.9}}, "formation_energy_from_the_elements_in_mid_gap": {"VASP_eV": 1.3, "dft_eV": 1.3, "difference_as_percent": -0.6}, "search_by_charge": {"+1": "It found no state more than 0.05 eV lower.", "0": "It found no state more than 0.05 eV lower.", "−1": "It found no state more than 0.05 eV lower."}}}, "HSE06": {"method": {"name": "HSE06 supercell at one k-point, with the atoms relaxed from where r²SCAN+rVV10 left them after a search in PBEsol, and corrected for its size, with r²SCAN+rVV10's changes of energy in a larger supercell of 128 atoms", "program": "Our DFT code, after the semilocal runs in VASP 6.6.1, with our own scripts for the search, the relaxations and the size correction", "known_error": "As it's run here, against 45 measured levels of 3d metals on a site (19 in Si or Ge), this method was 0.18 eV off on average, or 16% of the gap (101% at worst), where guessing mid-gap is 24% off. Any that it didn't find in the gap (7) count as at its edge. That missed our pass mark, since it often mistook the change from one guest to another. As it's run here, 30 levels of 3d metals were 0.18 eV from measured ones on average, or 21% of their mean depth. Any that it didn't find in the gap (5) count as at its edge. The tests of the method as it's run here weren't blind: the calculation, and our rules for which values count, were refined after results on those cases had been seen, though nothing was fitted to them."}, "values": {"host_band_gap_eV": 2.32, "stable_charges": [0, -1], "transition_levels": [{"charges": "0/-1", "above_valence_band_eV": 1.78, "below_conduction_band_eV": 0.54}], "capture_of_a_carrier": {"charge_before": -1, "captures": "hole", "zero_phonon_line_eV": 1.78, "relaxation_energy_eV": 0.17, "mean_phonon_energy_meV": 18, "huang_rhys_factor": 9.4, "classical_barrier_to_nonradiative_capture_eV": 3.73, "emission_peak_if_radiative_eV": 1.61, "emission_width_at_300_K_eV": 0.23}}}, "DD-RSH-CAM": {"method": {"name": "DD-RSH-CAM supercell at one k-point, with the atoms relaxed from where r²SCAN+rVV10 left them after a search in PBEsol, and corrected for its size, with r²SCAN+rVV10's changes of energy in a larger supercell of 128 atoms", "program": "Our DFT code, after the semilocal runs in VASP 6.6.1, with our own scripts for the search, the relaxations and the size correction", "known_error": "As it's run here, against 42 measured levels of 3d metals on a site (19 in Si or Ge), this method was 0.23 eV off on average, or 19% of the gap (89% at worst), where guessing mid-gap is 24% off. Any that it didn't find in the gap (7) count as at its edge. That missed our pass mark, since it often mistook the change from one guest to another. It gave no value for 3 more. As it's run here, 27 levels of 3d metals were 0.44 eV from measured ones on average, or 51% of their mean depth. We count that as a miss. Any that it didn't find in the gap (7) count as at its edge. It gave no value for 3 more, which may be the harder ones. The tests of the method as it's run here weren't blind: the calculation, and our rules for which values count, were refined after results on those cases had been seen, though nothing was fitted to them."}, "values": {"host_band_gap_eV": 2.81, "stable_charges": [0], "transition_levels": []}}}, "agreement": "The functionals r²SCAN+rVV10, HSE06 and DD-RSH-CAM disagree on whether this defect can turn positive (a donor level) or negative (an acceptor level): in r²SCAN+rVV10 it is stable at a charge of +1, 0 and −1; in HSE06 at 0 and −1; in DD-RSH-CAM at 0. A level counts here however deep it is, and needn't dope the crystal. The one level that can be compared is (0/−1): r²SCAN+rVV10 and HSE06 put it 66% and 77% of the way up their gaps, and differ by 11% of the gap. These results aren't independent: the hybrids start from r²SCAN+rVV10's structures and spins, or from each other's, and try no other charge, and r²SCAN+rVV10 takes HSE06's band edges.", "formation_energy_from_the_elements_in_mid_gap": {"about": "The guest comes from its element at 0 K, and any atom that it replaces returns to its own, so no compound limits their chemical potentials. The Fermi level is in the middle of HSE06's gap, and each method has its own lowest charge there. The elements have r²SCAN's structures and magnetic orders in each method, but for weak moments and moves worth under 0.05 eV, and any change that r²SCAN found in a larger supercell is added in each. Unless it's noted otherwise, the r²SCAN and rev-vdW-DF2 values are VASP's, shifted by our DFT code's difference from it on single points in r²SCAN. The HSE06 value comes from the same code and supercells as its levels, with no dispersion forces. The rev-vdW-DF2 value comes from single points in VASP on r²SCAN's structures and spins, at each charge within 0.5 eV of the lowest in r²SCAN. HSE06's and rev-vdW-DF2's formation energies haven't been checked against measurements. HSE06's value rests on elemental Fe, and a hybrid is poorly suited to a magnetic metal.", "r²SCAN+rVV10": {"program": "VASP, shifted towards our DFT code", "charge": 0, "energy_eV": 1.3}, "HSE06": {"program": "our DFT code", "charge": 0, "energy_eV": 0.54, "by_charge_with_fermi_level_at_valence_band_top_eV": {"0": 0.54, "−1": 2.32}}, "rev-vdW-DF2": {"program": "VASP, shifted towards our DFT code", "charge": 0, "energy_eV": 1.61}, "agreement": {"on_the_sign": "they agree", "spread_eV": 1.07, "spread_as_percent_of_the_mean_size": 93}}, "explaining_quantities": {"about": "These are for the first supercell, and the charges that came out stable, except those whose energy is only an estimate. Each functional relaxes from the last one's structure, and stops once it's predicted to gain under 8 meV more (16 in r²SCAN, after its first step), so distances may be a few hundredths of an Å off its own minimum, or still the last one's. One k-point can split bonds that should be equal, by as much as 6% for a soft centre in a narrow gap, and so a splitting of that size doesn't show a real distortion. A guest's move off its site may be false too. Orbitals are Kohn–Sham ones at the supercell's one k-point, which misses the band edges, and count from that functional's own valence-band top with no correction for the cell's charge, so they aren't transition levels. The nearest atoms needn't all be bonded.", "host_band_edges_on_r²SCAN+rVV10's_structure_with_the_mean_potentials_aligned": {"r²SCAN+rVV10": {"valence_band_top_eV": 0.0, "conduction_band_bottom_eV": 1.84}, "HSE06": {"valence_band_top_eV": -0.28, "conduction_band_bottom_eV": 2.05}}, "host_static_permittivity_in_r²SCAN_principal_values": [10.3, 10.3, 10.3], "r²SCAN+rVV10": {"moments_and_shares": "within VASP's atomic spheres", "nearest_atoms_of_the_replaced_atom_Å": {"Te": [2.63, 2.63, 2.64, 2.64]}, "by_charge": {"+1": {"nearest_atoms_Å": {"Te": [2.61, 2.62, 2.63, 2.63]}, "guest_off_its_site_Å": 0.04, "largest_move_of_a_host_atom_Å": 0.05, "the_cell's_moment_μB": 5, "moment_on_the_guest_μB": 3.61, "highest_filled_orbital": {"eV": -0.08, "percent_on_the_guest": 2}, "lowest_empty_orbital": {"eV": 0.43, "percent_on_the_guest": 83}}, "0": {"nearest_atoms_Å": {"Te": [2.64, 2.64, 2.64, 2.64]}, "guest_off_its_site_Å": 0.05, "largest_move_of_a_host_atom_Å": 0.03, "the_cell's_moment_μB": 4, "moment_on_the_guest_μB": 3.38, "highest_filled_orbital": {"eV": 0.18, "percent_on_the_guest": 87}, "lowest_empty_orbital": {"eV": 1.05, "percent_on_the_guest": 91}}, "-1": {"nearest_atoms_Å": {"Te": [2.6, 2.6, 2.6, 2.6]}, "guest_off_its_site_Å": 0.03, "largest_move_of_a_host_atom_Å": 0.05, "the_cell's_moment_μB": 3, "moment_on_the_guest_μB": 2.76, "highest_filled_orbital": {"eV": 1.34, "percent_on_the_guest": 90}, "lowest_empty_orbital": {"eV": 2.55, "percent_on_the_guest": 18}}}}, "HSE06": {"moments_and_shares": "Hirshfeld's and Voronoi's, in our DFT code", "nearest_atoms_of_the_replaced_atom_Å": {"Te": [2.63, 2.63, 2.64, 2.64]}, "by_charge": {"0": {"nearest_atoms_Å": {"Te": [2.65, 2.65, 2.65, 2.65]}, "guest_off_its_site_Å": 0.04, "largest_move_of_a_host_atom_Å": 0.04, "the_cell's_moment_μB": 4, "moment_on_the_guest_μB": 3.61, "highest_filled_orbital": {"eV": -0.09, "percent_on_the_guest": 2}, "lowest_empty_orbital": {"eV": 2.28, "percent_on_the_guest": 75}}, "-1": {"nearest_atoms_Å": {"Te": [2.6, 2.6, 2.61, 2.61]}, "guest_off_its_site_Å": 0.02, "largest_move_of_a_host_atom_Å": 0.05, "the_cell's_moment_μB": 3, "moment_on_the_guest_μB": 2.83, "highest_filled_orbital": {"eV": 0.96, "percent_on_the_guest": 81}, "lowest_empty_orbital": {"eV": 3.13, "percent_on_the_guest": 2}}}}, "DD-RSH-CAM": {"moments_and_shares": "Hirshfeld's and Voronoi's, in our DFT code", "nearest_atoms_of_the_replaced_atom_Å": {"Te": [2.63, 2.63, 2.64, 2.64]}, "by_charge": {"0": {"nearest_atoms_Å": {"Te": [2.69, 2.69, 2.69, 2.69]}, "guest_off_its_site_Å": 0.04, "largest_move_of_a_host_atom_Å": 0.07, "the_cell's_moment_μB": 4, "moment_on_the_guest_μB": 3.81, "highest_filled_orbital": {"eV": -0.1, "percent_on_the_guest": 1}, "lowest_empty_orbital": {"eV": 3.43, "percent_on_the_guest": 20}}}}}, "structure": {"host": {"relaxed_in": "r²SCAN+rVV10", "relaxed_by": "our DFT code", "cell": {"a": 6.081}, "sites": [["Zn", "4a", 0, 0, 0], ["Te", "4c", 0.25, 0.25, 0.25]], "starting_structure": "a measured one from the Crystallography Open Database"}, "defect_in_r²SCAN+rVV10": {"supercell_vectors_Å": [[9.122, 0.0, -9.122], [0.0, 9.122, -9.122], [9.122, 9.122, 0.0]], "the_16_nearest_atoms_from_the_guest_by_charge_Å": {"+1": [["Te", 1.5, 1.53, 1.49], ["Te", -1.5, 1.54, -1.5], ["Te", -1.53, -1.5, 1.53], ["Te", 1.54, -1.49, -1.53], ["Zn", -3.06, -3.02, -0.03], ["Zn", -0.02, -3.02, -3.06], ["Zn", 0.03, -3.02, 3.07], ["Zn", 3.07, -3.02, 0.03], ["Zn", -3.05, 0.03, -3.05], ["Zn", 3.06, 0.03, 3.06], ["Zn", -3.06, 0.08, 3.07], ["Zn", 3.07, 0.08, -3.06], ["Zn", -3.06, 3.1, 0.03], ["Zn", 0.03, 3.1, -3.06], ["Zn", 3.07, 3.1, -0.03], ["Zn", -0.03, 3.11, 3.06]], "0": [["Te", -1.54, -1.49, 1.54], ["Te", 1.55, -1.49, -1.52], ["Te", 1.52, 1.54, 1.51], ["Te", -1.52, 1.55, -1.51], ["Zn", 0.0, -3.0, -3.04], ["Zn", -3.05, -3.0, 0.0], ["Zn", 0.01, -3.0, 3.05], ["Zn", 3.06, -3.0, 0.01], ["Zn", -3.04, 0.05, -3.04], ["Zn", -3.04, 0.05, 3.05], ["Zn", 3.06, 0.05, -3.04], ["Zn", 3.05, 0.05, 3.05], ["Zn", -3.03, 3.09, 0.01], ["Zn", 0.01, 3.09, -3.04], ["Zn", 0.01, 3.09, 3.04], ["Zn", 3.05, 3.09, 0.01]], "-1": [["Te", -1.5, -1.49, 1.51], ["Te", 1.51, -1.49, -1.5], ["Te", 1.5, 1.52, 1.5], ["Te", -1.49, 1.52, -1.49], ["Zn", -3.02, -3.0, 0.04], ["Zn", 0.03, -3.0, -3.02], ["Zn", 3.03, -3.0, -0.03], ["Zn", -0.03, -3.0, 3.03], ["Zn", -3.02, 0.07, -3.02], ["Zn", 3.03, 0.0, -3.02], ["Zn", -3.02, 0.0, 3.03], ["Zn", 3.03, 0.07, 3.03], ["Zn", -0.03, 3.06, -3.02], ["Zn", -3.02, 3.06, -0.03], ["Zn", 3.03, 3.06, 0.04], ["Zn", 0.04, 3.05, 3.03]]}}}, "notes": {"on all the methods": ["Charges from +2 to −4 were calculated, in a supercell of 54 atoms whose images lie 12.9 Å apart. There, at one mean-value k-point, away from Γ, VASP relaxed 48 defect structures with PBEsol, and then, with r²SCAN+rVV10, the best at each charge that the defect held. A relaxation stops, often at its first step in the second functional, once it is predicted to gain under 4 meV more in the first or 8 meV in the second (16 after its first step), and that gain is counted. One that runs out of steps may have up to 50 meV left. The size correction (after Kumagai and Oba) uses a static permittivity of 10.3. Of the structures in PBEsol, 12 began from random distortions, at charges of +1, 0 and −1. Where PBEsol left other forms near the best there, the lowest few were relaxed in r²SCAN+rVV10 too. That stage found no clearly lower state that is counted.", "An electron that might trap itself beside it wasn't sought.", "Only the nearest neighbours are listed, so longer bonds may be left out.", "Every value leaves out spin–orbit coupling, which in r²SCAN+rVV10 narrows the host's gap by 0.27 eV (15%).", "The host was relaxed with its symmetry kept. On a coarser k-mesh that both codes took, VASP's gap with the supercell's PAW files differs from our DFT code's in HSE06 by −0.140 eV (−6.0%), and in DD-RSH-CAM by −0.109 eV (−3.9%). The conduction-band bottom is set by our DFT code's gap, so depths below it from VASP's cells would change by as much against VASP's own.", "DD-RSH-CAM's share of exact exchange comes from the electronic permittivity in r²SCAN, and wasn't made self-consistent. Fitted to the screening in the random-phase approximation on r²SCAN's bands, its inverse range is 1.19 Å⁻¹.", "The search can still miss a lower structure. In 91 settled defects of a random sample, twelve further random starting structures at each charge that they held lowered the least energy at some Fermi level by over 0.1 eV in 11, in r²SCAN's first supercell. The median of those falls was 0.4 eV (17% of the gap), and the largest 1.9 eV. Counting unstable charges too, 27 of 424 states fell by over 0.1 eV. This record's values include no such further random structures.", "To scale any error here, 0.1 eV is 4.3% of this crystal's gap in HSE06. The tests and other runs of ours that the methods' notes cite mostly used earlier builds of the programs."], "on r²SCAN+rVV10": ["Aligned by the mean electrostatic potential, HSE06's valence-band top lies 0.28 eV below r²SCAN+rVV10's, and its conduction-band bottom 0.21 eV above r²SCAN+rVV10's, whose gap is 1.84 eV with the supercell's settings. Unless it is said below, a deep level stays put while those edges move, so its depth changes by that edge's shift.", "With r²SCAN+rVV10, VASP also relaxed the states that are stable or nearly so in a larger supercell, of 128 atoms whose images lie 17.2 Å apart, and corrected them likewise. That changed their energies by −0.01 eV at +1, +0.01 eV at 0 and −0.01 eV at −1. The results include those changes, while the structures and the relaxation that follows a capture are the first cell's. Any other charge takes the change of the nearest one that was repeated. Counting from the valence-band top, the first cell alone gave (+1/0) at 0.33 eV; (0/−1) at 1.53 eV.", "At a charge of 0, with four unpaired electrons and 93% of the atoms' spin on one Fe, it has 4 Te at 2.64 Å, where Zn had 4 Te at 2.63 Å. At a charge of −1, with three unpaired electrons and 98% of the atoms' spin on one Fe, it has 4 Te at 2.60 Å, where Zn had 4 Te at 2.63 Å. At a charge of +1, with five unpaired electrons and 83% of the atoms' spin on one Fe, it has 4 Te at 2.62 Å, where Zn had 4 Te at 2.63 Å.", "At a charge of −1 the defect can capture a hole from the valence-band top, which frees 1.52 eV. The atoms then move, by 1.8 amu^½ Å in mass-weighted distance, and give 0.13 eV to phonons, so the emission peaks at 1.40 eV. Of that relaxation, 0.05 eV is the correction for the cell's size, mostly for the ions' polarisation beyond it. The motion and its forces are only those within the cell. They relax too little within the cell for the phonons' energy to be told from noise, but by a classical estimate the band is 0.19 eV wide at half its height at 300 K. As it came, that energy is 20 meV, for a Huang–Rhys factor of 6.3, which is only for information. The two states' parabolas cross 3.9 eV up, which is the classical barrier to capture without light. Any error in HSE06's gap passes into these energies. This isn't the light of a transition within Fe's own d or f shells, which wasn't calculated. With so little relaxation the barrier can't be told from noise either. In our tests of an earlier version of this method in GaN, emission peaks were 0.15 to 0.9 eV too low, or 4 to 26% of its gap.", "Where Fe has a partly filled d or f shell, its levels are less sure, since r²SCAN misplaces such a shell.", "No formation energy is given at a charge of +2 or −4, where the spin that lay lowest in PBEsol had some of its charge in a band, so that the one that was kept may be an excited state.", "With the Fermi level less than 0.37 eV below the conduction-band bottom its energy is below zero, so it would form until it had pushed the Fermi level back.", "The chemical potentials rest on energies at 0 K in r²SCAN+rVV10, by our DFT code, of the elements, the host and any competing phases, each relaxed within its symmetry and searched for lower magnetic states in small cells. Those phases were picked from lists of known and predicted crystals by earlier calculations and learned potentials' estimates, so one may have been missed. Unmeasured cells that seem to be only the host with a little of the guest weren't counted.", "The formation energy depends only on the difference between the two chemical potentials, and other pairs may give the same."], "on HSE06": ["Our DFT code then relaxed the perfect cell and eight of the defect's structures in HSE06, on the same lattice but without dispersion forces. The perfect cell's atoms hardly moved. The valence-band top is the perfect cell's highest level, moved by HSE06's step from its k-point to the true top, and the gap of 2.3 eV is HSE06's by our DFT code.", "At each structure's end our DFT code searched for a lower electronic state, with the net spin free. The atoms were held in that search, so it can miss a state that is lower only once they have moved. At a charge of +2 it found a state 1.82 eV lower, with a net moment of 4.0 μB, which isn't counted, since a carrier is in a band or a wide orbital there, which gains too much by exchange with itself in so small a cell. At a charge of −4 it found a state 0.60 eV lower, with a net moment of 0.0 μB, which isn't counted, since a carrier is in a band or a wide orbital there, which gains too much by exchange with itself in so small a cell.", "With r²SCAN+rVV10, VASP also relaxed the states that are stable or nearly so in a larger supercell, of 128 atoms whose images lie 17.2 Å apart, and corrected them likewise. That changed their energies by −0.01 eV at +1, +0.01 eV at 0 and −0.01 eV at −1. HSE06 wasn't run in that cell, and its energies at those charges are given the same changes. Any other charge takes the change of the nearest one that was repeated.", "As the Fermi level rises through the gap, the defect's charge goes from 0 to −1. (0/−1) lies 1.78 eV above the valence-band top and 0.54 eV below the conduction-band bottom. No positive state was found to be stable in the gap (though the crossing (+1/0) lies only 0.17 eV inside the valence band).", "Counting from the valence-band top, the study from r²SCAN+rVV10's energies, in the same gap, has (+1/0) at 0.34 eV; (0/−1) at 1.52 eV.", "At a charge of 0, with four unpaired electrons and 90% of the atoms' spin on one Fe, it has 4 Te at 2.65 Å, where Zn had 4 Te at 2.63 Å. At a charge of −1, with three unpaired electrons and 94% of the atoms' spin on one Fe, it has 4 Te at 2.61 Å, where Zn had 4 Te at 2.63 Å.", "In HSE06 some of the charge is in a band at a charge of −2, so that state is left out.", "The defect's own relaxation in HSE06 gained 0.01 eV at +2, 0.00 eV at +1, 0.00 eV at 0, 0.01 eV at −1 and 0.01 eV at −4.", "At a charge of −1 the defect can capture a hole from the valence-band top, which frees 1.78 eV. The atoms then move, by 1.9 amu^½ Å in mass-weighted distance, and give 0.17 eV to phonons, so the emission peaks at 1.61 eV. Of that relaxation, 0.06 eV is the correction for the cell's size, mostly for the ions' polarisation beyond it. The motion and its forces are only those within the cell. By the forces that set off that motion, the phonons' mean energy is 18 meV, and so the Huang–Rhys factor is 9.4. That makes the band 0.13 eV wide at half its height in the cold, and 0.23 eV at 300 K. The two states' parabolas cross 3.7 eV up, which is the classical barrier to capture without light. Any error in HSE06's gap passes into these energies. Stiff modes rule the phonons' mean energy, so the Huang–Rhys factor is a lower bound. This isn't the light of a transition within Fe's own d or f shells, which wasn't calculated. This hybrid's light, as it's calculated here, wasn't checked against measurement.", "Where Fe has a partly filled d or f shell, its levels are less sure, since its starting structures and spins come from semilocal functionals, and a hybrid too can misplace such a shell."], "on DD-RSH-CAM": ["Our DFT code then relaxed the perfect cell and eight of the defect's structures in DD-RSH-CAM, on the same lattice but without dispersion forces. The perfect cell's atoms hardly moved. The valence-band top is the perfect cell's highest level, moved by DD-RSH-CAM's step from its k-point to the true top, and the gap of 2.8 eV is DD-RSH-CAM's by our DFT code. DD-RSH-CAM's share of exact exchange falls from 100% at short range to 13% at long range, which is the inverse of the crystal's electronic permittivity, and is half way between at 0.4 Å.", "At each structure's end our DFT code searched for a lower electronic state, with the net spin free. The atoms were held in that search, so it can miss a state that is lower only once they have moved. For the states that count it found none more than 0.03 eV lower.", "With r²SCAN+rVV10, VASP also relaxed the states that are stable or nearly so in a larger supercell, of 128 atoms whose images lie 17.2 Å apart, and corrected them likewise. That changed their energies by −0.01 eV at +1, +0.01 eV at 0 and −0.01 eV at −1. DD-RSH-CAM wasn't run in that cell, and its energies at those charges are given the same changes. Any other charge takes the change of the nearest one that was repeated.", "The defect is neutral at every Fermi level, with no level found in the gap. No positive state was found to be stable in the gap (though the crossing (+1/0) lies only 0.15 eV inside the valence band). No negative state was found to be stable in the gap (though the crossing (0/−1) lies only 0.11 eV inside the conduction band).", "Counting from the valence-band top, the study from r²SCAN+rVV10's energies, in HSE06's gap of 2.3 eV, has (+1/0) at 0.34 eV; (0/−1) at 1.52 eV. That puts (+1/0) 1.98 eV and (0/−1) 0.80 eV below HSE06's conduction-band bottom.", "At a charge of 0, with four unpaired electrons and 95% of the atoms' spin on one Fe, it has 4 Te at 2.69 Å, where Zn had 4 Te at 2.63 Å.", "In DD-RSH-CAM some of the charge is in a band at a charge of +2, −2 and −4, so those are left out.", "The defect's own relaxation in DD-RSH-CAM gained 0.01 eV at +1, 0.02 eV at 0 and 0.01 eV at −1.", "Where Fe has a partly filled d or f shell, its levels are less sure, since its starting structures and spins come from semilocal functionals, and a hybrid too can misplace such a shell."]}, "run_times": ["HSE06 single point, with a search for lower states, in our DFT code, 2 runs (54 atoms): 14 to 31 s each on one H200.", "HSE06 relaxation, with a search for lower states, in our DFT code, 3 runs (54 atoms): 11 to 41 s each on one H100.", "HSE06 band edges of the host in our DFT code (2 atoms): 5 s on 16 vCPUs (AMD EPYC).", "HSE06 relaxation, with a search for lower states, in our DFT code, 6 runs (54 atoms): 26 to 40 s each on one H200.", "DD-RSH-CAM single point, with a search for lower states, in our DFT code (54 atoms): 19 s on one H200.", "DD-RSH-CAM relaxation, with a search for lower states, in our DFT code, 8 runs (54 atoms): 18 to 112 s each on one H200.", "DD-RSH-CAM band edges of the host in our DFT code (2 atoms): 7 s on 16 vCPUs (AMD EPYC).", "DD-RSH-CAM relaxation, with a search for lower states, in our DFT code (54 atoms): 89 s on one H100.", "HSE06 single point of a reference in our DFT code, 2 runs (1 to 2 atoms): 23 to 43 s each on 8 vCPUs (AMD EPYC).", "r²SCAN+rVV10 single point, with a search for lower states, in our DFT code, 4 runs (54 atoms): 60 to 236 s each on 8 vCPUs (AMD EPYC).", "r²SCAN+rVV10 single point of a reference in our DFT code, 2 runs (1 to 2 atoms): 4 s each on 8 vCPUs (AMD EPYC)."]}